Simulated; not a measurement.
{"formula": "Ir2CrGa", "space_group": "I4/mmm", "property": "Mössbauer parameters", "of": {"nucleus": "193Ir"}, "method": {"name": "r²SCAN", "program": "dft", "known_error": "These runs use the DFT code's usual PAW data, as the ground state did."}, "notes": ["The hyperfine field rests on the calculated magnetic order, leaves out its orbital and dipolar parts, which can be as large, and isn't given as a value. It has hardly been tested at this nucleus, and may be several times off.", "Spin–orbit coupling is left out, which can move the gradients at and beside Ir. In our tests it moved some heavy elements' by next to nothing, and Bi's in Bi₂Se₃ by over half.", "The gradients are those of the magnetic state, whose order, uneven filling of the orbitals or slight distortion can give a site a gradient or an asymmetry that the structure's symmetry forbids.", "The remaining notes are on the crystal's structure and ground state.", "r²SCAN can give a metal moments that are too large, or that the real one lacks, and can choose the wrong order."], "structure": {"cell": {"a": 4.017, "c": 6.809}, "sites": [["Ir", "4d", 0, 0.5, 0.25], ["Cr", "2a", 0, 0, 0], ["Ga", "2b", 0, 0, 0.5]], "relaxed_in": "r²SCAN", "starting_structure": "a calculated one from the Alexandria database"}, "values": {"sites": {"Ir": {"isomer_shift_mm_per_s": -0.05, "quadrupole_splitting_mm_per_s": 2.76, "Vzz_1e21_V_per_m2": 17.9, "asymmetry": 0.03, "Vzz_axis": "along c", "contact_hyperfine_field_T": null}}}, "ground_state": {"method": "r²SCAN", "program": "dft", "energy_above_hull_meV_per_atom": 0, "magnetic_order": "antiferromagnetic"}, "notes_on_the_results": {"notes": ["The parameters are for atoms at rest. Velocities are for the γ ray of 73 keV. The splitting has the sign of eQVzz, for the ground level's tabulated quadrupole moment Q of +751 mb (Stone, IAEA, INDC(NDS)-0833, 2021).", "At Ir the calculation gives a contact hyperfine field of zero.", "By Löwdin's projections in the DFT code, Ir's d orbitals hold 8.05 electrons, and dxy + dx²−y² − (dxz + dyz)/2 − dz² is −0.09, with z along the axis of Vzz. These counts move charge from anions to cations, so they compare only between sites with like neighbours, and to about 0.03 electron. A positive imbalance makes Vzz more positive, but uneven p orbitals, which aren't counted, often outweigh it.", "The isomer shift is against Ir metal, from the density at the nucleus by a straight line that is fitted to the measured shifts of 7 sites. So few sites make the known error itself unsure, and five of them are complex ions, which we calculated in salts of our own choice."]}, "run_times": {"this_property": ["r²SCAN single point with electric field gradients (16 atoms, 864 k-points, spin-polarised): 64 s on 16 vCPUs (Intel Xeon).", "r²SCAN single point with electric field gradients on a coarser k-mesh as a check (16 atoms, 392 k-points, spin-polarised): 4.1 min on 4 vCPUs (Intel Xeon).", "r²SCAN single point (16 atoms, 1,152 k-points, spin-polarised): 87 s on 16 vCPUs (AMD EPYC).", "Together these used 57 vCPU-minutes."]}}